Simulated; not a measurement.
{"formula": "Li6AuCd5", "space_group": "Immm", "property": "Bader charges", "method": {"name": "r²SCAN, with Bader's analysis of the density", "program": "our DFT code", "known_error": "In our tests on over 100 crystals, our DFT code's and VASP's mean charges of an element differed by 0.01 e in the median, and by about 0.3 e at most, in perchlorates, where our DFT code's match a calculation with all the electrons."}, "notes": ["Sites are numbered by element in the order of the structure's list, and are given only where an element's atoms differ by 0.05 e or more.", "A Bader charge is not an oxidation state: in a salt it's usually smaller, and in an alloy it also counts how the atoms share the space.", "Our own script averages the atoms' charges, and gives any maximum of the density on a bond between two like atoms of a non-metal or metalloid to those atoms.", "Electrons between the atoms, as in an electride, count as an atom's unless the density has a maximum there.", "The values leave out spin–orbit coupling."], "structure": {"cell": {"a": 4.576, "b": 6.561, "c": 13.743}, "sites": [["Li", "4g", 0, 0.2296, 0], ["Li", "8l", 0, 0.2604, 0.34], ["Au", "2b", 0, 0.5, 0.5], ["Cd", "2c", 0.5, 0.5, 0], ["Cd", "4i", 0, 0, 0.1723], ["Cd", "4j", 0.5, 0, 0.3352]], "relaxed_in": "r²SCAN", "starting_structure": "a calculated one from the Alexandria database"}, "values": {"mean_charges_e": {"Li": 0.85, "Au": -1.54, "Cd": -0.71}, "charges_of_unlike_sites_e": {"Cd1": -0.63, "Cd2": -0.67, "Cd3": -0.79}, "mean_basin_volumes_Å3": {"Li": 3.6, "Au": 34.3, "Cd": 30.1}}, "ground_state": {"method": "r²SCAN", "program": "our DFT code", "energy_above_hull_meV_per_atom": 24, "magnetic_order": "none"}, "notes_on_the_results": {"notes": ["The remaining notes are on the crystal's structure and ground state.", "The crystal's relaxation began in space group C2/m with 12 atoms in the primitive cell, and ended within 0.03 Å of the higher symmetry of space group Immm."]}, "run_times": {"this_property": ["Our DFT code, r²SCAN single point with Bader charges (12 atoms, 440 k-points): 17 s on 16 vCPUs (Intel Xeon)."]}}